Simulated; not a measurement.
{"formula": "Ti2NiZn3", "space_group": "P6/mmm", "property": "relaxed structure and formation energy", "method": {"name": "r²SCAN", "program": "dft", "known_error": "On magnetic metals in our tests, it missed measured formation enthalpies by 0.08 eV per atom and volumes by 2% on average. Its competing phases and elements may have used any of our builds. Put on one zero, their energies agreed within 0.13 meV per atom in nine of ten, but about one magnetic run in fifty ended in another state."}, "notes": ["A learned potential took the relaxation's first steps, and DFT finished it. No distortion of lower symmetry was looked for, except any that an order of spins or orbitals brings, so the crystal may be unstable against one.", "The hull is built from a list of measured and predicted phases of these elements, in the same method. Most of those were relaxed by a learned potential and then loosely by DFT, which in a few left the potential's cell as it was.", "In our tests the cohesive energies of 22 transition metals missed by 0.4 eV per atom on average, and a compound carries its elements' errors in proportion.", "The states at the Fermi level are averaged over about 0.1 eV.", "A label such as Ti1 counts that element's sites, in the structure's order.", "The formation energy is relative to ω-Ti (lower in r²SCAN than its usual form), ferromagnetic fcc Ni and hcp Zn.", "Our list of phases has no other structure of this formula, so none was compared.", "r²SCAN can give a metal moments that are too large, or that the real one lacks, and can choose the wrong order."], "structure": {"cell": {"a": 8.394, "c": 2.786}, "sites": [["Ti", "1a", 0, 0, 0], ["Ti", "3f", 0.5, 0, 0], ["Ni", "2d", "1/3", "2/3", 0.5], ["Zn", "6m", 0.1683, 0.3366, 0.5]], "relaxed_in": "r²SCAN", "before_relaxation": {"source": "a calculated one from the Alexandria database", "space_group": "P6/mmm", "cell": {"a": 8.562, "c": 2.728}, "sites": [["Ti", "1a", 0, 0, 0], ["Ti", "3f", 0.5, 0, 0], ["Ni", "2d", "1/3", "2/3", 0.5], ["Zn", "6m", 0.1685, 0.337, 0.5]]}}, "values": {"formation_energy_eV_per_atom": -0.241, "energy_above_hull_meV_per_atom": 96, "cohesive_energy_eV_per_atom": 3.31, "band_gap_eV": 0.0, "states_at_fermi_level_per_eV_per_atom": 0.6, "unenhanced_sommerfeld_coefficient_mJ_per_K2_per_mol_of_atoms": 1.41, "density_g_per_cm3": 6.85, "volume_Å3_per_atom": 14.16, "magnetic_order": "ferrimagnetic", "kind_of_order_is_decided_in_this_method": true, "net_moment_μB_per_formula_unit": 0.65, "dimensions_of_bonding": 3, "is_polar": false, "nearest_neighbours_Å": {"Ni–Zn": 2.4, "Ti–Zn": 2.78, "Ti–Ti": 2.79}, "neighbours": {"Ti1": "2 Ti at 2.79 Å and 12 Zn at 2.82 Å", "Ti2": "8 Zn at 2.78 Å, 2 Ti at 2.79 Å and 4 Ni at 2.79 Å", "Ni": "3 Zn at 2.40 Å, 2 Ni at 2.79 Å and 6 Ti at 2.79 Å", "Zn": "1 Ni at 2.40 Å, 4 Zn (2 at 2.45 and 2 at 2.79 Å) and 6 Ti (4 at 2.78 and 2 at 2.82 Å)"}, "lowest_mixture_of_other_formulas": [{"formula": "TiZn2", "space_group": "P6_3/mmc", "share_of_atoms": 0.5, "formation_energy_eV_per_atom": -0.29, "structure_is_from": "the Materials Project"}, {"formula": "TiNiZn", "space_group": "Cmcm", "share_of_atoms": 0.5, "formation_energy_eV_per_atom": -0.384, "structure_is_from": "Alexandria"}], "energy_above_that_mixture_meV_per_atom": 96}, "run_times": {"relaxation_and_ground_state": ["The learned potential PET-OMat, first guess at the structure, which DFT may not use (12 atoms): 14 s on 4 vCPUs (Intel Xeon).", "r²SCAN single point, 4 runs (12 atoms): from 10 s (350 k-points, light settings) to 23 s (350 k-points, spin-polarised, light settings) on 4 vCPUs (AMD EPYC), summing to 70 s.", "r²SCAN single point, 5 runs (spin-polarised): from 16 s (12 atoms, 648 k-points, light settings) to 26 s (24 atoms, 300 k-points) on 16 vCPUs (AMD EPYC), summing to 95 s.", "r²SCAN relaxation, 2 runs (spin-polarised): 4.4 min (12 atoms, 350 k-points, 8 steps) and 12 min (24 atoms, 120 k-points, 3 steps) on 16 vCPUs.", "r²SCAN single point, 4 runs (24 atoms, spin-polarised, light settings): from 24 s (175 k-points) to 2.9 min (324 k-points) on 16 vCPUs (AMD EPYC), summing to 4.5 min.", "r²SCAN relaxation, with its SCF unconverged (24 atoms, 120 k-points, spin-polarised, 4 steps): 10 min on 16 vCPUs (AMD EPYC).", "r²SCAN single point with band energies (12 atoms, 648 k-points, bands at 138 k-points, spin-polarised): 21 s on 16 vCPUs (AMD EPYC).", "Together these used 8.9 vCPU-hours."]}}